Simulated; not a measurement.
{"formula": "RbBiCr2O8", "space_group": "Pnna", "property": "effective masses", "method": {"name": "r²SCAN without spin–orbit coupling or phonons, as the bare bands' conductivity masses, averaged over each edge's carriers at 300 K", "program": "The DFT code and BoltzTraP2 26.3.1"}, "notes": ["A carrier's mass is the harmonic mean over directions.", "The distance to the next band is the least at one k-point, among the states within 0.1 eV of the edge.", "Spin–orbit coupling on its heavy atoms can change the masses markedly.", "Values are capped at 50 mₑ. A heavier mass is only rough, and the interpolation's noise can make it far too light.", "The remaining notes are on the crystal's structure and ground state.", "With spin–orbit coupling a gap in r²SCAN is usually too narrow, so it needn't be nearer the real one than the gap without."], "caution": "Some of these results are doubtful; see the notes after them.", "structure": {"cell": {"a": 10.056, "b": 13.079, "c": 5.707}, "sites": [["Rb", "4d", 0.0797, 0.25, 0.25], ["Bi", "4c", 0.25, 0, 0.7067], ["Cr", "8e", 0.0846, 0.5849, 0.2668], ["O", "8e", 0.0752, 0.1138, 0.7919], ["O", "8e", 0.0993, 0.0324, 0.315], ["O", "8e", 0.1547, 0.6531, 0.0633], ["O", "8e", 0.1597, 0.6007, 0.5278]], "relaxed_in": "r²SCAN", "starting_structure": "a measured one from the Crystallography Open Database"}, "values": {"electron_mass_mₑ": 1.8, "electron_masses_by_direction_mₑ": {"along a": 0.87, "along c": 2.0, "along b": "over 50"}, "electron_density_of_states_mass_mₑ": 3.7, "effective_density_of_conduction_states_at_300_K_per_cm3": 1.8e+20, "conduction_bottom_at": "Γ", "distance_to_the_next_conduction_band_eV": 0.0, "hole_mass_mₑ": 3.6, "hole_masses_by_direction_mₑ": {"along b": 2.3, "along a": 3.7, "along c": 8.0}, "hole_density_of_states_mass_mₑ": 3.7, "effective_density_of_valence_states_at_300_K_per_cm3": 1.8e+20, "valence_top_at": "Γ", "distance_to_the_next_valence_band_eV": 0.0}, "ground_state": {"method": "r²SCAN", "program": "dft", "energy_above_hull_meV_per_atom": 0, "magnetic_order": "none"}, "notes_on_the_results": {"notes": ["Electrons, whose edge lies at Γ: 0.87 mₑ along a, 1.97 along c and 520 along b, with a harmonic mean of 1.82. Their density-of-states mass, with all bands and valleys, is 3.69 mₑ. At the edge's own wavevector, the next band lies 0.01 eV higher. Among the states within 0.1 eV of the edge, that vertical distance falls to zero.", "The remaining notes are on the crystal's structure and ground state.", "The ground state's band edges weren't searched for again with spin–orbit coupling, so its gap with that may be too wide.", "Without spin–orbit coupling, a wide gap in r²SCAN of an oxide of Bi is typically within about 10% of the measured edge of absorption."], "on_the_method": {"known_error": "We have no test on bands as narrow as its holes', whose masses depend strongly on the functional, and whose real carriers often hop as small polarons."}}, "run_times": {"this_property": ["r²SCAN single point with band energies, 5 runs (48 atoms, 16 k-points): from 16 s (bands at 23 k-points) to 1.7 min (bands at 205 k-points) on 16 vCPUs (AMD EPYC), summing to 5.8 min.", "BoltzTraP2, band interpolation and Boltzmann transport (48 atoms, 18 bands, 315 irreducible k-points): 5 s on 4 vCPUs (Intel Xeon).", "Together these used 93 vCPU-minutes."]}}